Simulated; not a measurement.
{"formula": "BaCdPF", "space_group": "P4/nmm", "property": "Seebeck coefficient against doping and temperature", "of": {"carriers": "electrons"}, "method": {"name": "Boltzmann equation at a constant relaxation time, on r²SCAN's bands with spin–orbit coupling", "program": "The DFT code and BoltzTraP2 26.3.1", "known_error": "In our only tests with gaps over 1 eV in r²SCAN, on three oxides and TiCoSb, whose gaps reach 2.2 eV, it fell short of all 14 measured coefficients, typically by a third. Our checks add no k-points between the lines that a note describes, so a value can occasionally be off by several times what they show, above all where many bands cross near an edge, as in a supercell."}, "notes": ["Each mass is that of one parabolic band with as many electrons and the same conductivity or Seebeck coefficient.", "The values without an axis are for grains of all orientations side by side.", "While one sign of carrier conducts, the coefficient depends on how the relaxation time changes with energy, and not on its length. The second set of values has scattering in proportion to the density of states, which in doped crystals missed measurements by more, nearly always falling short, and sometimes had the wrong sign.", "The highest power factor is sought among the dopings of 10¹⁷ to 10²¹ per cm³ that give the coefficient the carriers' own sign, and leave the Fermi level within 0.5 eV of the gap.", "Doping only moves the Fermi level in the static crystal's bands, which is crude at 10²¹ per cm³. Phonon drag and polarons are left out, and whether the crystal can be so doped or so heated isn't calculated.", "The remaining notes are on the crystal's structure and ground state.", "The gap in r²SCAN is typically 20 to 30% too narrow, by our tests."], "caution": "Some of these results are doubtful; see the notes after them.", "values": {"net_doping_per_cm3": [1e+18, 1e+19, 1e+20, 1e+21], "seebeck_coefficient_microvolt_per_K": {"300 K": [-374, -187, -59, null], "600 K": [-467, -273, -106, null], "900 K": [-520, -324, -144, null]}, "seebeck_coefficient_with_scattering_by_density_of_states_microvolt_per_K": {"300 K": [-324, -141, -35, null], "600 K": [-412, -220, -70, null], "900 K": [-466, -271, -99, null]}, "seebeck_coefficient_by_axis_microvolt_per_K": {"a": {"300 K": [-375, -188, -60, null], "600 K": [-469, -275, -107, null], "900 K": [-523, -326, -146, null]}, "c": {"300 K": [-364, -175, -24, null], "600 K": [-436, -239, -59, null], "900 K": [-477, -280, -96, null]}}, "conductivity_over_relaxation_time_1e18_per_ohm_m_s": {"300 K": [0.094, 0.92, 8.1, null], "600 K": [0.087, 0.86, 7.7, null], "900 K": [0.081, 0.8, 7.3, null]}, "conductivity_over_relaxation_time_by_axis_1e18_per_ohm_m_s": {"a": {"300 K": [0.13, 1.3, 12, null], "600 K": [0.12, 1.2, 11, null], "900 K": [0.12, 1.1, 11, null]}, "c": {"300 K": [0.019, 0.18, 1.1, null], "600 K": [0.015, 0.14, 0.91, null], "900 K": [0.011, 0.11, 0.77, null]}}, "undoped_seebeck_coefficient_microvolt_per_K": {"900 K": -299}, "undoped_seebeck_coefficient_with_scattering_by_density_of_states_microvolt_per_K": {"900 K": -765}, "undoped_seebeck_coefficient_by_axis_microvolt_per_K": {"a": {"900 K": -280}, "c": {"900 K": -839}}, "undoped_conductivity_over_relaxation_time_1e18_per_ohm_m_s": {"900 K": 0.0013}, "undoped_conductivity_over_relaxation_time_by_axis_1e18_per_ohm_m_s": {"a": {"900 K": 0.0019}, "c": {"900 K": 0.00013}}, "undoped_carriers_of_each_sign_per_cm3": {"900 K": 1.1e+16}, "fermi_level_above_the_conduction_band_bottom_eV": {"300 K": [-0.05, 0.03, 0.18, null], "600 K": [-0.15, -0.02, 0.16, null], "900 K": [-0.28, -0.09, 0.14, null]}, "conductivity_mass_in_electron_masses": {"300 K": [0.3, 0.3, 0.35, null], "600 K": [0.32, 0.33, 0.36, null], "900 K": [0.35, 0.35, 0.39, null]}, "seebeck_mass_in_electron_masses": {"300 K": [0.39, 0.4, 0.43, null], "600 K": [0.41, 0.41, 0.41, null], "900 K": [0.41, 0.41, 0.41, null]}, "highest_power_factor_over_relaxation_time_1e10_W_per_m_K2_s": {"300 K": 3.5, "600 K": 9.3, "900 K": 15}, "doping_at_that_power_factor_per_cm3": {"300 K": 3e+19, "600 K": 5e+19, "900 K": 9e+19}, "seebeck_coefficient_at_that_power_factor_microvolt_per_K": {"300 K": -125, "600 K": -145, "900 K": -155}, "gap_of_these_bands_eV": 1.44}, "structure": {"origin_choice": 2, "cell": {"a": 4.347, "c": 9.529}, "sites": [["Ba", "2c", 0.25, 0.25, 0.3419], ["Cd", "2a", 0.75, 0.25, 0], ["P", "2c", 0.25, 0.25, 0.831], ["F", "2b", 0.75, 0.25, 0.5]], "relaxed_in": "r²SCAN", "starting_structure": "a calculated one from the Materials Project"}, "ground_state": {"method": "r²SCAN", "program": "dft", "energy_above_hull_meV_per_atom": 0, "magnetic_order": "none"}, "notes_on_the_results": {"notes": ["The bands have a gap of 1.44 eV, against a gap of 1.46 eV without spin–orbit coupling.", "Within 0.3 eV of their bottom, the conduction bands have minima at Γ (one valley).", "The sums count the calculated bands' states within 1.2 eV of the band edges, with BoltzTraP2's limit on the Fermi function's argument (fd._FD_XMAX) set to 60. For the second set, our script finds the mean squared velocity at each energy in bins of 0.005 meV, on up to eight randomly shifted k-meshes.", "BoltzTraP2 interpolated the bands from 245 k-points that symmetry leaves distinct, and misses further points near the edges by about 1 meV. The crystal's lattice planes lie up to 9.5 Å apart, so each k-point near a band edge was put on a line of 12 across the zone, at right angles to those planes. As a check, the sums were repeated with lines of half as many, and with a Fourier series that is smoother from one line to the next, each time with other random shifts. That changes the given tables of Seebeck coefficients and conductivities by 1% or less, with a coefficient's size taken as at least 86 μV/K and at most 500.", "The undoped values hang on the gap, and the coefficient above all on the assumption that electrons and holes have the same relaxation time. At 900 K they hold only for a perfect crystal, since a real one's defects can outnumber so few carriers. At 300 and 600 K so few carriers cross the gap that they aren't given.", "A null Seebeck coefficient at one doping is where the Fermi level would lie over 0.5 eV beyond the gap, which wasn't calculated."]}, "run_times": {"this_property": ["r²SCAN+SOC single point with band energies, 3 runs (8 atoms, 64 k-points): from 12 s (bands at 32 k-points) to 22 s (bands at 107 k-points) on 16 vCPUs (AMD EPYC), summing to 47 s.", "r²SCAN+SOC single point with band energies (8 atoms, 64 k-points, bands at 72 k-points): 87 s on 4 vCPUs (Intel Xeon).", "BoltzTraP2, band interpolation and Boltzmann transport, 3 runs (8 atoms, 8 bands): from 7 s (199 irreducible k-points) to 9 s (245 irreducible k-points) on 4 vCPUs (AMD EPYC), summing to 23 s.", "BoltzTraP2, band interpolation and search for valleys (8 atoms, 8 bands, 179 irreducible k-points): 2 s on 4 vCPUs (Intel Xeon).", "Together these used 20 vCPU-minutes."]}}